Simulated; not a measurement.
{"formula": "HfTiZn", "space_group": "P4/nmm", "property": "optical response and colour of a metal", "method": {"name": "r²SCAN", "program": "dft", "known_error": "In our tests on 21 metals, its reflectance near 633 nm missed the measured one by 4 percentage points in the median, but by 19 to 28 in copper, TiN and AuAl₂, and in an earlier test by 38 in VN."}, "notes": ["The spectrum is that of independent particles, without local fields or spin–orbit coupling. The free electrons' damping isn't calculated, but taken as 0.1 eV. The transitions between bands are smeared by 0.1 eV, and their lifetimes, which would smooth peaks and dips, are left out.", "A reflectance is a flat surface's at normal incidence, and the colour is that of its mirror reflection in daylight. They and ε are means over polarisations. The film is free-standing and has that mean ε, and the sunlight is AM1.5G. The sphere is far smaller than the wavelength, and a value for a range is a mean over photon energy. The dip is the lowest clear local minimum from 390 to 750 nm, and its place is only rough.", "The lowest plasmon is taken as the first energy at which ε₁ rises through zero with an ε₂ under 2, or under 5 if that zero is sharp. The strongest peak of energy loss can lie far higher. Over 8 eV ε₁ often grazes zero, so the plasmon can be many eV wide, and another zero could have counted. Its energy hasn't been tested against measurement."], "structure": {"origin_choice": 2, "cell": {"a": 3.154, "c": 10.731}, "sites": [["Hf", "2c", 0.25, 0.25, 0.0981], ["Ti", "2c", 0.25, 0.25, 0.42], ["Zn", "2c", 0.25, 0.25, 0.7262]], "relaxed_in": "r²SCAN", "starting_structure": "a calculated one from the Open Quantum Materials Database"}, "values": {"unscreened_plasma_energy_of_free_electrons_eV": 3.78, "least_unscreened_plasma_energy_over_polarisations_eV": 2.79, "polarisation_of_plasmon_and_onset": "across c", "lowest_plasmon_eV": 16.02, "interband_onset_eV": null, "reflectance_percent": {"450 nm": 52, "550 nm": 54, "633 nm": 54, "650 nm": 53}, "permittivity_at_633_nm": {"ε1": 5.2, "ε2": 24}, "dip_in_reflectance": {"wavelength_nm": 480, "reflectance_percent": 51}, "interband_ε2": {"0.5 eV": 18, "0.75 eV": 25, "1 eV": 29, "1.25 eV": 22, "1.5 eV": 25, "2 eV": 23, "3 eV": 19, "5 eV": 8.2}, "colour_CIELAB": {"L*": 78, "a*": 0, "b*": 1, "C*": 1}, "sunlight_absorbed_by_an_opaque_piece_percent": 46, "daylight_through_a_10_nm_film_percent": 20, "width_of_hyperbolic_range_eV": 0.0, "absorption_of_a_small_sphere_in_water_um2_per_um3": {"400 to 700 nm": 12, "700 to 1350 nm": 4.8}, "mean_interband_ε2_from_800_to_2500_nm": 24}, "ground_state": {"method": "r²SCAN", "program": "dft", "energy_above_hull_meV_per_atom": 9, "magnetic_order": "none"}, "notes_on_the_results": {"notes": ["The free electrons' plasma energy is 3.78 eV (4.2 across c and 2.8 along c). The plasmon is given for light polarised across c, where the crystal conducts best. That polarisation's ε₁ first rises through zero at 0.69 eV, but with an ε₂ of 25 that is too damped to count as a plasmon. The lowest zero that is sharp, or has little loss, is the plasmon at 16.02 eV. By axis, the lowest plasmons are: none under 8 eV (a zero at 0.69 eV is too damped) across c and 5.17 eV (a zero at 0.53 eV is too damped) along c.", "Up to 8 eV, the mean ε₂ of the transitions between bands has local peaks of 31 at 0.9 eV and 7.3 at 6.8 eV. For light polarised across c, the ε₂ of the transitions between bands is already over 1 at 0.3 eV, the lowest energy that is looked at, so no onset is given. A clear window, in which it stays under 1 just above the plasmon, is looked for only where the plasmon lies under 5 eV.", "At 633 nm, depending on the polarisation, it reflects 55% across c and 50% along c, a contrast of 5 points.", "The absorption of a small sphere of it in water has no strong, clear peak between 0.5 and 5 eV, but rises to 60 μm² per μm³ by 5 eV. The sphere's plasmon needs ε₁ near −3.5 and a small ε₂.", "From 5.18 eV to 5.92 eV, ε₁ is negative for one polarisation and positive for another, and that is the widest of several such stretches. But to count as hyperbolic it has to be larger in size than ε₂ in both, and no such range is 0.05 eV wide. Within that stretch it comes nearest at 5.72 eV, where ε is −3.7 + 7.0i across c and 1.8 + 6.7i along c."]}, "run_times": {"this_property": ["r²SCAN single point with independent-particle optics (6 atoms, 588 k-points, 147-point k-mesh for the optics, 104 bands, k·p interpolation between the k-points): 36 s on 4 vCPUs (AMD EPYC)."]}}